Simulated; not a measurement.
{"formula": "NaAgSnI4", "space_group": "Imma", "property": "Bader charges", "method": {"name": "r²SCAN+rVV10, with Bader's analysis of the density", "program": "our DFT code", "known_error": "In our tests on over 100 crystals, our DFT code's and VASP's mean charges of an element differed by 0.01 e in the median, and by about 0.3 e at most, in perchlorates, where our DFT code's match a calculation with all the electrons."}, "notes": ["Sites are numbered by element in the order of the structure's list, and are given only where an element's atoms differ by 0.05 e or more.", "A Bader charge is not an oxidation state: in a salt it's usually smaller, and in an alloy it also counts how the atoms share the space.", "Our own script averages the atoms' charges, and gives any maximum of the density on a bond between two like atoms of a non-metal or metalloid to those atoms.", "The values leave out spin–orbit coupling.", "The remaining notes are on the crystal's structure and ground state.", "r²SCAN+rVV10 puts Cu's and Ag's filled d levels too high, so such a compound's gap is typically 1 to 2 eV too narrow, and can close."], "structure": {"cell": {"a": 8.96, "b": 9.116, "c": 12.831}, "sites": [["Na", "4c", 0.25, 0.25, 0.25], ["Ag", "4e", 0, 0.25, 0.6403], ["Sn", "4a", 0, 0, 0], ["I", "8h", 0, 0.0106, 0.246], ["I", "8i", 0.2505, 0.25, 1.0004]], "relaxed_in": "r²SCAN+rVV10", "starting_structure": "a calculated one from the Alexandria database"}, "values": {"mean_charges_e": {"Na": 0.86, "Ag": 0.37, "Sn": 0.98, "I": -0.55}, "charges_of_unlike_sites_e": {"I1": -0.59, "I2": -0.52}, "mean_basin_volumes_Å3": {"Na": 9.9, "Ag": 25.7, "Sn": 25.4, "I": 49.9}}, "ground_state": {"method": "r²SCAN+rVV10", "program": "our DFT code", "energy_above_hull_meV_per_atom": 26, "magnetic_order": "none"}, "run_times": {"this_property": ["Our DFT code, r²SCAN+rVV10 single point with Bader charges (14 atoms, 72 k-points): 92 s on 4 vCPUs (Intel Xeon)."]}}